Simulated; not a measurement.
{"material": "RuO₂ on AlN(0001)", "family": "contacts to nitride semiconductors", "design": {"semiconductor": "AlN", "face": "(0001)", "contact": "RuO2"}, "name": "RuO₂ on AlN(0001)", "semiconductor": "AlN", "semiconductor_face": "(0001)", "contact": "RuO2", "contact_structure": "rutile type", "contact_space_group": "P4_2/mnm", "spin": "none, so any magnetic order is left out", "terminating_element": null, "segregated_element": null, "method": "Periodic cells of alternating semiconductor and contact, each with two interfaces and its own orientation of the contact, which takes the strain. The learned potential PET-MAD chose each cell's endings and arrangement. Our DFT code then relaxed all but the semiconductor's middle in r²SCAN (PAW, 480 eV). A barrier joins r²SCAN's Fermi level to the bulk's HSE06 band edges through the electrostatic potential in that middle, with spin–orbit coupling in the valence edge. It is the named face's, and the interface energy is the mean of that face's and the opposite one's. The interface energy is against the bulk semiconductor and the strained contact, whose strain energy is the learned potential's, at the chemical potentials given, which are in the middle of any range that is left free, and against the pure element for any added atoms. That with no reservoir has each cell at the potentials that favour it least, of those that the two crystals allow. A relaxation has settled once its forces are under 0.12 eV/Å and the next step promises under 0.03 eV, or once they are under 0.35 eV/Å and two steps have gained under 0.03 eV.", "check_against_measurements": {"summary": "This method failed its comparison with measurements on such contacts. Against published electron barriers of 13 contacts on GaN and AlN, it was 1.16 eV off (root mean square), though studies of n-type and p-type layers differ by more than that among themselves. Within one study, the difference between two contacts was 1.00 eV off, which is worse than the 0.42 eV of predicting none. AlGaN₂, BN, most compounds and interface energies are unchecked. That comparison came before the search was made to favour stoichiometric faces, and a rerun of most of its cases was still worse than predicting none. The calculated gaps of GaN and AlN are 3.15 and 5.61 eV, against a measured 3.43 (Liu et al., MRS Proceedings) and 6.02 (Physical Review B 82, 075208, 2010). So these values are this method's, and aren't known to be a real contact's.", "properties": {}}, "notes": ["on this polar face the barrier is rough, as the potential's slope in the semiconductor's middle is followed in a straight line to the face", "every interface is clean and at 0 K; the search lets the outer 3 to 4 Å of each crystal mix, which for a reactive metal can take up most or all of the contact, as that may be only 11 Å thick", "the search is short and can miss the lowest arrangement, and the barriers have no image lowering or band bending", "the k-mesh is shifted to leave out the zone's centre, so states at a band's very edge aren't sampled; a negative barrier means that the Fermi level lies in the band, and its size is rough", "VASP supplied the band edges' small steps from the k-mesh to the true extrema, and the spin–orbit shift", "in choosing the cells, any more or less N than a stoichiometric face has was priced at whichever end of the semiconductor's range of chemical potentials favours it least", "the search could add or remove outer atoms, so the element that meets the contact needn't be the one that usually ends this face"], "caution": "Some of these results are doubtful; see the notes after them.", "electron_barrier_eV": 4.64, "hole_barrier_eV": 0.97, "hse06_band_gap_eV": 5.61, "interface_energy_J_per_m2": -3.13, "interface_energy_with_no_reservoir_J_per_m2": -0.02, "values_are": "means over the cells", "cells_without_a_result": 0, "barrier_standard_error_eV": 0.27, "barrier_standard_error_is": "from the 0.27 eV by which such a contact's cells usually scatter", "chemical_potentials_against_the_elements_eV": {"Al": -1.63, "N": -1.63, "Ru": -1.77, "O": -0.89}, "cells": [{"contact_face": "(101)", "contact_strains_percent": [4.0, -1.3], "area_angstrom2": 50.1, "formula": "Al61N54O41Ru16", "electron_barrier_eV": 4.64, "hole_barrier_eV": 0.97, "interface_energy_J_per_m2": -3.13, "rough_electron_barrier_at_the_opposite_face_eV": 2.78, "k_mesh": [6, 4, 1], "largest_force_eV_per_angstrom": 0.109, "relaxation_settled": true, "thickest_mixed_layer_angstrom": 0.8, "contact_atoms": 57, "contact_atoms_over_3.6_angstrom_from_the_semiconductors": 25, "structure_from_the_learned_potential": {"lattice_angstrom": [[0.0, 5.38, 0.0], [-9.318, 0.0, 0.0], [-0.912, -0.671, 35.688]], "species": ["O", "O", "O", "O", "Ru", "Ru", "Ru", "Ru", "O", "O", "O", "O", "O", "O", "O", "O", "Al", "Al", "Al", "Al", "Al", "Al", "O", "N", "N", "N", "N", "N", "N", "Al", "Al", "Al", "Al", "Al", "Al", "N", "N", "N", "N", "N", "N", "Al", "Al", "Al", "Al", "Al", "Al", "N", "N", "N", "N", "N", "N", "Al", "Al", "Al", "Al", "Al", "Al", "N", "N", "N", "N", "N", "N", "Al", "Al", "Al", "Al", "Al", "Al", "N", "N", "N", "N", "N", "N", "Al", "Al", "Al", "Al", "Al", "Al", "N", "N", "N", "N", "N", "N", "Al", "Al", "Al", "Al", "Al", "Al", "N", "N", "N", "N", "N", "N", "Al", "Al", "Al", "Al", "Al", "Al", "N", "N", "N", "N", "N", "N", "Al", "Al", "Al", "Al", "Al", "Al", "N", "N", "N", "N", "N", "N", "Al", "Al", "Al", "Al", "Al", "Al", "O", "O", "O", "O", "O", "O", "Al", "O", "O", "Ru", "Ru", "Ru", "Ru", "O", "O", "O", "O", "O", "O", "O", "O", "Ru", "Ru", "Ru", "Ru", "O", "O", "O", "O", "O", "O", "O", "O", "Ru", "Ru", "Ru", "Ru", "O", "O", "O", "O"], "cartesian_positions_angstrom": [[-5.056, 5.202, -15.471], [-1.041, 2.606, -15.455], [-5.683, 2.509, -15.466], [-0.333, 5.308, -15.429], [-1.764, 4.323, -14.756], [-6.501, 4.093, -14.809], [-4.254, 1.394, -14.745], [-8.909, 1.64, -14.724], [-8.055, 3.251, -14.085], [-2.751, 0.464, -13.975], [-7.39, 1.082, -12.924], [-3.209, 3.29, -12.732], [-5.882, 3.593, -12.74], [-0.37, 1.873, -12.677], [-4.744, 0.812, -12.606], [-1.208, 4.626, -12.597], [-3.09, 5.195, -12.328], [-7.717, 2.752, -12.313], [-6.331, 5.272, -12.101], [-4.671, 2.527, -12.07], [-1.545, 2.972, -12.047], [-9.179, 0.269, -12.013], [-7.972, 4.424, -11.874], [-3.101, 5.372, -10.422], [-7.743, 2.559, -10.302], [-4.652, 2.658, -10.252], [-6.156, 5.364, -10.246], [-1.57, 2.743, -10.237], [-0.084, 0.106, -10.149], [-7.797, 4.443, -9.825], [-3.094, 1.767, -9.663], [-4.642, 4.471, -9.667], [-6.224, 1.747, -9.626], [-1.576, 4.54, -9.622], [-9.31, 1.842, -9.588], [-7.767, 4.471, -7.835], [-3.1, 1.772, -7.784], [-4.638, 4.474, -7.783], [-1.577, 4.49, -7.749], [-6.206, 1.786, -7.751], [-0.004, 1.823, -7.721], [-9.304, 5.379, -7.198], [-6.224, 5.359, -7.198], [-4.654, 2.68, -7.17], [-7.757, 2.709, -7.167], [-1.561, 2.696, -7.149], [-3.113, 5.377, -7.136], [-6.213, 5.372, -5.29], [-7.76, 2.693, -5.271], [-3.11, 5.381, -5.258], [-4.654, 2.688, -5.278], [0.004, -0.004, -5.288], [-1.56, 2.69, -5.264], [-7.765, 4.483, -4.678], [0.002, 1.791, -4.685], [-4.665, 4.48, -4.675], [-6.212, 1.787, -4.684], [-1.548, 4.486, -4.675], [-3.108, 1.795, -4.666], [-7.765, 4.483, -2.781], [0.0, 1.793, -2.781], [-4.659, 4.483, -2.781], [-6.212, 1.793, -2.781], [-1.553, 4.483, -2.781], [-3.106, 1.793, -2.781], [-6.212, 5.38, -2.193], [-7.765, 2.69, -2.193], [-3.106, 5.38, -2.193], [-4.659, 2.69, -2.193], [0.0, 0.0, -2.193], [-1.553, 2.69, -2.193], [-6.212, 5.38, -0.294], [-7.765, 2.69, -0.294], [-3.106, 5.38, -0.294], [-4.659, 2.69, -0.294], [0.0, 0.0, -0.294], [-1.553, 2.69, -0.294], [-7.765, 4.483, 0.294], [0.0, 1.793, 0.294], [-4.659, 4.483, 0.294], [-6.212, 1.793, 0.294], [-1.553, 4.483, 0.294], [-3.106, 1.793, 0.294], [-7.765, 4.483, 2.193], [0.0, 1.793, 2.193], [-4.659, 4.483, 2.193], [-6.212, 1.793, 2.193], [-1.553, 4.483, 2.193], [-3.106, 1.793, 2.193], [-6.212, 5.38, 2.781], [-7.765, 2.69, 2.781], [-3.106, 5.38, 2.781], [-4.659, 2.69, 2.781], [0.0, 0.0, 2.781], [-1.553, 2.69, 2.781], [-6.208, 5.376, 4.665], [-7.766, 2.686, 4.686], [-3.11, 5.386, 4.676], [-4.657, 2.697, 4.674], [0.0, -0.001, 4.689], [-1.556, 2.686, 4.669], [-7.75, 4.485, 5.278], [-0.012, 1.798, 5.287], [-4.66, 4.489, 5.292], [-6.201, 1.783, 5.27], [-1.567, 4.475, 5.268], [-3.109, 1.801, 5.289], [-6.19, 1.77, 7.146], [-1.578, 4.464, 7.148], [-7.736, 4.481, 7.174], [-3.114, 1.819, 7.18], [-4.659, 4.506, 7.182], [-0.023, 1.796, 7.197], [-0.018, 5.339, 7.703], [-7.727, 2.664, 7.727], [-3.102, 0.03, 7.793], [-4.676, 2.715, 7.807], [-6.189, 0.011, 7.846], [-1.588, 2.703, 7.836], [-0.028, 5.29, 9.564], [-7.714, 2.615, 9.586], [-4.746, 2.775, 9.655], [-3.038, 0.09, 9.647], [-6.229, 5.382, 9.786], [-1.551, 2.708, 9.799], [-9.272, 1.69, 10.036], [-7.794, 4.405, 10.135], [-1.593, 4.544, 10.301], [-6.178, 1.814, 10.421], [-4.548, 4.612, 10.458], [-3.252, 1.917, 10.493], [-4.302, 0.848, 11.589], [-3.616, 3.53, 11.666], [-8.264, 3.998, 11.794], [-9.02, 1.474, 11.777], [-1.375, 4.575, 12.329], [-6.356, 2.11, 12.36], [-0.344, 3.08, 12.411], [-1.852, 2.045, 12.719], [-5.911, 4.744, 12.729], [-5.12, 0.918, 13.334], [-7.197, 3.647, 13.391], [-2.895, 3.571, 13.42], [-0.438, 0.777, 13.441], [-8.941, 2.582, 14.044], [-8.276, 5.15, 14.139], [-3.68, 5.209, 14.139], [-4.26, 2.495, 14.174], [-1.917, 3.688, 15.156], [-6.513, 3.68, 15.213], [-1.295, 0.942, 15.191], [-6.003, 1.024, 15.144], [-2.785, 5.31, 15.92], [-7.433, 5.312, 15.924], [-5.098, 2.593, 15.961], [-0.473, 2.632, 15.929], [-3.64, 1.532, 16.681], [-8.313, 1.556, 16.647], [-4.228, 4.22, 16.687], [-8.915, 4.248, 16.663], [-1.929, 0.106, 17.714], [-6.584, 0.101, 17.694], [-1.316, 2.795, 17.706], [-5.954, 2.78, 17.721], [-2.792, 1.74, 18.461], [-7.445, 1.735, 18.426], [-5.105, 4.431, 18.442], [-0.446, 4.443, 18.452], [-3.625, 3.377, 19.247], [-8.263, 3.4, 19.128], [-4.291, 0.706, 19.18], [-8.911, 0.693, 19.238]]}, "structure_relaxed_in_r2scan": {"lattice_angstrom": [[0.0, 5.38, 0.0], [-9.318, 0.0, 0.0], [-0.887, -0.668, 35.704]], "species": ["O", "O", "O", "O", "Ru", "Ru", "Ru", "Ru", "O", "O", "O", "O", "O", "O", "O", "O", "Al", "Al", "Al", "Al", "Al", "Al", "O", "N", "N", "N", "N", "N", "N", "Al", "Al", "Al", "Al", "Al", "Al", "N", "N", "N", "N", "N", "N", "Al", "Al", "Al", "Al", "Al", "Al", "N", "N", "N", "N", "N", "N", "Al", "Al", "Al", "Al", "Al", "Al", "N", "N", "N", "N", "N", "N", "Al", "Al", "Al", "Al", "Al", "Al", "N", "N", "N", "N", "N", "N", "Al", "Al", "Al", "Al", "Al", "Al", "N", "N", "N", "N", "N", "N", "Al", "Al", "Al", "Al", "Al", "Al", "N", "N", "N", "N", "N", "N", "Al", "Al", "Al", "Al", "Al", "Al", "N", "N", "N", "N", "N", "N", "Al", "Al", "Al", "Al", "Al", "Al", "N", "N", "N", "N", "N", "N", "Al", "Al", "Al", "Al", "Al", "Al", "O", "O", "O", "O", "O", "O", "Al", "O", "O", "Ru", "Ru", "Ru", "Ru", "O", "O", "O", "O", "O", "O", "O", "O", "Ru", "Ru", "Ru", "Ru", "O", "O", "O", "O", "O", "O", "O", "O", "Ru", "Ru", "Ru", "Ru", "O", "O", "O", "O"], "cartesian_positions_angstrom": [[-5.078, 5.204, -15.504], [-1.03, 2.602, -15.493], [-5.686, 2.51, -15.504], [-0.36, 5.3, -15.483], [-1.774, 4.311, -14.785], [-6.51, 4.092, -14.83], [-4.269, 1.39, -14.778], [-8.923, 1.627, -14.76], [-8.028, 3.2, -14.128], [-2.791, 0.42, -14.022], [-7.396, 1.076, -12.883], [-3.208, 3.293, -12.679], [-5.884, 3.579, -12.736], [-0.358, 1.888, -12.671], [-4.745, 0.798, -12.595], [-1.219, 4.645, -12.601], [-3.094, 5.186, -12.346], [-7.726, 2.747, -12.336], [-6.334, 5.25, -12.111], [-4.672, 2.511, -12.075], [-1.535, 2.989, -12.052], [-9.169, 0.275, -12.037], [-7.984, 4.407, -11.889], [-3.1, 5.382, -10.417], [-7.743, 2.568, -10.29], [-4.658, 2.658, -10.244], [-6.164, 5.362, -10.244], [-1.565, 2.751, -10.23], [-0.075, 0.11, -10.154], [-7.798, 4.444, -9.825], [-3.094, 1.776, -9.664], [-4.644, 4.476, -9.669], [-6.227, 1.749, -9.621], [-1.57, 4.551, -9.627], [-9.307, 1.844, -9.59], [-7.768, 4.474, -7.832], [-3.098, 1.776, -7.781], [-4.638, 4.477, -7.782], [-1.574, 4.494, -7.752], [-6.205, 1.788, -7.746], [-0.004, 1.825, -7.72], [-9.302, 5.382, -7.195], [-6.224, 5.36, -7.195], [-4.653, 2.682, -7.169], [-7.757, 2.711, -7.166], [-1.559, 2.7, -7.15], [-3.111, 5.38, -7.138], [-6.212, 5.373, -5.29], [-7.76, 2.695, -5.272], [-3.109, 5.383, -5.261], [-4.654, 2.69, -5.279], [0.004, -0.002, -5.287], [-1.56, 2.693, -5.265], [-7.764, 4.484, -4.675], [0.003, 1.793, -4.682], [-4.664, 4.482, -4.672], [-6.211, 1.789, -4.682], [-1.548, 4.487, -4.673], [-3.107, 1.797, -4.665], [-7.765, 4.483, -2.781], [0.0, 1.793, -2.781], [-4.659, 4.483, -2.781], [-6.212, 1.793, -2.781], [-1.553, 4.483, -2.781], [-3.106, 1.793, -2.781], [-6.212, 5.38, -2.193], [-7.765, 2.69, -2.193], [-3.106, 5.38, -2.193], [-4.659, 2.69, -2.193], [0.0, 0.0, -2.193], [-1.553, 2.69, -2.193], [-6.212, 5.38, -0.294], [-7.765, 2.69, -0.294], [-3.106, 5.38, -0.294], [-4.659, 2.69, -0.294], [0.0, 0.0, -0.294], [-1.553, 2.69, -0.294], [-7.765, 4.483, 0.294], [0.0, 1.793, 0.294], [-4.659, 4.483, 0.294], [-6.212, 1.793, 0.294], [-1.553, 4.483, 0.294], [-3.106, 1.793, 0.294], [-7.765, 4.483, 2.193], [0.0, 1.793, 2.193], [-4.659, 4.483, 2.193], [-6.212, 1.793, 2.193], [-1.553, 4.483, 2.193], [-3.106, 1.793, 2.193], [-6.212, 5.38, 2.781], [-7.765, 2.69, 2.781], [-3.106, 5.38, 2.781], [-4.659, 2.69, 2.781], [0.0, 0.0, 2.781], [-1.553, 2.69, 2.781], [-6.212, 5.379, 4.661], [-7.77, 2.688, 4.684], [-3.113, 5.388, 4.674], [-4.662, 2.698, 4.672], [-0.002, 0.001, 4.686], [-1.558, 2.688, 4.666], [-7.752, 4.487, 5.273], [-0.015, 1.8, 5.283], [-4.665, 4.491, 5.286], [-6.205, 1.784, 5.267], [-1.569, 4.476, 5.262], [-3.113, 1.804, 5.283], [-6.201, 1.772, 7.146], [-1.58, 4.467, 7.143], [-7.741, 4.486, 7.171], [-3.121, 1.822, 7.175], [-4.667, 4.508, 7.177], [-0.03, 1.797, 7.197], [-0.022, 5.34, 7.693], [-7.736, 2.672, 7.718], [-3.109, 0.029, 7.767], [-4.686, 2.716, 7.787], [-6.195, 0.014, 7.838], [-1.595, 2.706, 7.816], [-0.034, 5.289, 9.555], [-7.734, 2.631, 9.577], [-4.762, 2.775, 9.64], [-3.047, 0.09, 9.623], [-6.228, 5.393, 9.804], [-1.57, 2.707, 9.801], [-9.285, 1.689, 10.013], [-7.8, 4.417, 10.136], [-1.599, 4.549, 10.275], [-6.211, 1.835, 10.398], [-4.548, 4.602, 10.414], [-3.272, 1.901, 10.425], [-4.223, 0.864, 11.617], [-3.663, 3.56, 11.677], [-8.252, 4.038, 11.809], [-9.017, 1.509, 11.745], [-1.379, 4.562, 12.321], [-6.339, 2.115, 12.355], [-0.321, 3.088, 12.387], [-1.822, 2.029, 12.791], [-5.915, 4.754, 12.839], [-5.085, 0.916, 13.314], [-7.188, 3.628, 13.41], [-2.884, 3.543, 13.387], [-0.413, 0.766, 13.423], [-8.895, 2.585, 14.028], [-8.29, 5.161, 14.13], [-3.644, 5.179, 14.129], [-4.241, 2.463, 14.182], [-1.914, 3.667, 15.127], [-6.485, 3.626, 15.23], [-1.287, 0.924, 15.189], [-5.964, 1.001, 15.143], [-2.774, 5.309, 15.907], [-7.403, 5.295, 15.896], [-5.062, 2.576, 15.968], [-0.454, 2.63, 15.906], [-3.612, 1.538, 16.667], [-8.287, 1.552, 16.618], [-4.203, 4.22, 16.678], [-8.897, 4.249, 16.642], [-1.907, 0.082, 17.707], [-6.564, 0.074, 17.676], [-1.294, 2.773, 17.688], [-5.938, 2.75, 17.714], [-2.768, 1.722, 18.448], [-7.43, 1.711, 18.408], [-5.084, 4.407, 18.433], [-0.428, 4.425, 18.427], [-3.607, 3.368, 19.215], [-8.256, 3.384, 19.124], [-4.258, 0.692, 19.174], [-8.898, 0.682, 19.203]]}}], "notes_on_the_results": {"notes": ["a negative interface energy may mean that the two crystals gain by reacting, or may come from where a free chemical potential was put in its range. The barrier is that of the arrangements found, and another search could give a different one", "the search could add or remove atoms at the chemical potentials given, as if from a reservoir, and the interface energy includes what that gained; had the two crystals been their only source, with pure elements left over, the same cells would give −0.02 J/m², or less if those elements reacted in turn"]}, "run_times": ["structure search with the learned potential PET-MAD (172 atoms): 1,429 s on 16 vCPUs (AMD EPYC).", "r²SCAN relaxation in our DFT code (172 atoms): 381 s on 16 vCPUs (Intel Xeon).", "r²SCAN single point in our DFT code (172 atoms): 1,843 s on 16 vCPUs (Intel Xeon)."]}